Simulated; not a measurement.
{"material": "amorphous Si₆₃Al₁₆B₁₄Zr₇ oxide", "family": "silicate glasses and oxynitrides", "design": {"base": "Si", "second": "B", "second_percent": 14, "third": "Al", "third_percent": 16, "fourth": "Zr", "fourth_percent": 7, "nitrogen": 0}, "nominal_atomic_percent": {"Al": 5.61, "B": 4.91, "O": 64.91, "Si": 22.11, "Zr": 2.46}, "method": "One cell of this glass, which learned potentials quenched from the melt and DFT then relaxed. One cell's values scatter about the glass's. Springs kept the hot anions from pairing. So fast a quench leaves more disorder than a real glass has, and the composition may really crystallise or unmix. VASP then calculated the cells in r²SCAN+rVV10 at one k-point, without spin. A learned potential proposes how the ions follow a strain or a field, and directions in which it slides are pinned. That can leave one cell's modulus a fifth too high. The moduli are Voigt's averages, an upper bound. Neighbours are counted within 1.32 times the cation's usual distance to its three nearest anions, and their means are over the cations. The mean bond length averages each kind of bond's median. The formation energy is from the elements' crystals and molecules, with no correction. The electrons' responses are plain r²SCAN's. The spectrum is of independent electrons on a finer mesh, with the empty bands raised by HSE06's shift. Tauc's line is fitted where α is 30,000 to 100,000 per cm, and no gap is given where it ends well below the cells' lowest transitions. The index is at 633 nm, from ε∞ in a finite field, with that spectrum's dispersion.", "check_against_measurements": {"summary": "Against measurements on dense films and bulk glasses of oxides and oxynitrides, this method's mean error, and its root-mean-square error in a change, were: density 1% low and 5% (45 cases); Young's modulus 18% low and 21% (29 cases); index 1% high and 3% (34 cases); dielectric constant κ 3% low and 37% (76 cases); Tauc gap 13% low and 23% (31 cases, and 1 with no value). Over amorphous materials of all sorts, they were 1% high and 2% for 50 bond lengths, and 1% high and 13% for 53 coordination numbers. No formation energy or thermal conductivity was compared.", "properties": {"density": {"bar": "met", "least_change_taken_as_resolved": "12%"}, "Young's modulus": {"bar": "missed, with an error in a change of 21% (23% among films), against a bar of 11% and 64% for predicting no change", "least_change_taken_as_resolved": "26%"}, "refractive index": {"bar": "missed, with an error in a change of 4.1% among films, against a bar of 3.5% and 19% for predicting no change", "least_change_taken_as_resolved": "7%"}, "dielectric constant κ": {"bar": "missed, with an error in a change of 37% (45% among films), against a bar of 15% and 90% for predicting no change", "least_change_taken_as_resolved": "57%"}, "Tauc gap": {"bar": "missed, with an error in a change of 23%, against a bar of 9% and 39% for predicting no change", "least_change_taken_as_resolved": "26%"}, "mean bond length": {"bar": "missed, with an error in a change of 2.7% among films, against a bar of 2% and 22% for predicting no change", "least_change_taken_as_resolved": "4%"}, "mean coordination number": {"bar": "missed, with an error in a change of 13% (15% among films), against a bar of 10% and 69% for predicting no change", "least_change_taken_as_resolved": "17%"}}}, "atoms_in_the_cell": {"Al": 6, "B": 4, "O": 63, "Si": 22, "Zr": 2}, "density_g_per_cm3": 2.466, "youngs_modulus_gpa": 49.693, "mean_coordination": 3.971, "mean_bond_length_angstrom": 1.649, "formation_energy_ev_per_atom": -2.983, "bulk_modulus_gpa": 28.565, "shear_modulus_gpa": 20.533, "failures": [], "structure_from_the_learned_potential": {"cubic_cell_side_angstrom": 11.122, "positions_angstrom": {"Al": [[6.317, 3.1, 8.3], [7.359, 2.392, 5.846], [8.533, 0.383, 4.175], [3.464, 6.954, 8.089], [1.543, 8.843, 1.611], [0.707, 4.043, 6.836]], "B": [[7.156, 5.209, 1.85], [9.505, 6.057, 5.561], [2.487, 0.241, 5.227], [1.438, 3.75, 1.807]], "O": [[6.064, 3.241, 5.094], [0.44, 9.77, 2.482], [5.912, 8.756, 2.72], [6.416, 6.344, 2.013], [4.829, 3.908, 8.094], [7.86, 9.561, 1.199], [8.979, 5.917, 6.834], [9.293, 9.742, 10.044], [4.987, 7.757, 0.348], [10.958, 8.602, 7.289], [0.294, 3.811, 2.504], [2.441, 4.706, 1.84], [10.793, 9.859, 5.052], [2.977, 1.491, 5.603], [3.497, 6.811, 6.368], [0.926, 10.242, 9.081], [9.616, 4.991, 4.727], [0.864, 1.664, 9.859], [10.551, 5.407, 11.021], [1.717, 0.163, 4.122], [0.505, 3.082, 5.415], [7.94, 0.802, 10.154], [1.348, 7.912, 5.215], [3.458, 0.876, 8.159], [7.509, 0.449, 5.668], [2.746, 10.31, 6.074], [7.735, 10.432, 8.033], [10.245, 0.747, 3.596], [4.523, 4.661, 3.486], [9.141, 3.072, 10.926], [7.041, 8.474, 10.107], [2.357, 8.378, 8.29], [8.553, 2.242, 4.531], [8.385, 9.703, 3.828], [2.975, 0.717, 10.958], [6.905, 0.193, 2.969], [4.841, 7.878, 8.706], [6.346, 1.579, 7.396], [8.045, 5.174, 0.822], [2.997, 9.55, 1.082], [5.098, 0.13, 1.187], [10.42, 3.893, 7.824], [0.847, 7.416, 1.012], [1.115, 5.692, 6.58], [5.193, 2.24, 2.826], [5.446, 10.197, 6.915], [3.085, 3.169, 10.03], [7.144, 1.941, 1.149], [6.993, 4.183, 2.731], [1.022, 1.125, 7.309], [3.846, 6.961, 2.496], [7.791, 3.563, 7.291], [9.948, 0.638, 8.491], [2.338, 3.332, 7.54], [1.651, 2.631, 1.037], [2.268, 5.733, 4.219], [2.962, 5.565, 8.955], [4.608, 9.94, 10.092], [9.896, 7.32, 5.185], [8.578, 5.096, 9.308], [6.665, 3.056, 9.965], [9.353, 7.61, 0.277], [0.223, 7.626, 9.658]], "Si": [[8.998, 4.622, 7.805], [5.711, 3.601, 3.592], [0.407, 0.632, 8.716], [3.257, 5.498, 2.99], [2.151, 2.078, 10.758], [10.84, 7.009, 11.074], [3.888, 10.639, 0.323], [9.093, 4.698, 10.808], [5.285, 7.466, 1.92], [8.734, 10.967, 9.165], [2.099, 6.522, 5.613], [2.526, 1.714, 7.132], [3.385, 4.057, 8.724], [0.235, 10.691, 3.774], [10.993, 8.391, 5.674], [5.427, 8.452, 10.092], [7.27, 9.673, 2.702], [7.736, 2.249, 10.817], [6.025, 1.174, 1.985], [8.371, 8.81, 10.997], [0.765, 8.679, 8.585], [6.721, 0.029, 7.016]], "Zr": [[10.32, 3.243, 4.06], [3.709, 10.045, 7.774]]}}, "structure_relaxed_by_dft": {"cubic_cell_side_angstrom": 11.068, "positions_angstrom": {"Al": [[6.262, 3.061, 8.297], [7.33, 2.361, 5.871], [8.493, 0.374, 4.16], [3.46, 6.927, 8.01], [1.586, 8.785, 1.605], [0.67, 4.063, 6.811]], "B": [[7.164, 5.164, 1.887], [9.417, 6.077, 5.553], [2.467, 0.311, 5.129], [1.424, 3.695, 1.803]], "O": [[6.015, 3.186, 5.127], [0.449, 9.712, 2.432], [5.876, 8.689, 2.704], [6.404, 6.295, 1.929], [4.777, 3.864, 8.063], [7.849, 9.481, 1.218], [8.905, 5.916, 6.83], [9.285, 9.683, 10.03], [4.945, 7.7, 0.318], [10.891, 8.609, 7.248], [0.261, 3.816, 2.468], [2.449, 4.63, 1.821], [10.74, 9.884, 5.007], [2.938, 1.568, 5.529], [3.463, 6.788, 6.29], [0.924, 10.205, 9.047], [9.519, 5.014, 4.709], [0.839, 1.669, 9.81], [10.572, 5.333, 10.95], [1.689, 0.245, 4.027], [0.453, 3.091, 5.397], [7.858, 0.759, 10.118], [1.315, 7.914, 5.156], [3.451, 0.898, 8.071], [7.506, 0.429, 5.672], [2.747, 10.315, 5.96], [7.69, 10.306, 8.02], [10.155, 0.757, 3.484], [4.476, 4.636, 3.537], [9.131, 3.016, 10.809], [7.04, 8.389, 10.075], [2.354, 8.352, 8.214], [8.509, 2.232, 4.549], [8.342, 9.628, 3.852], [2.984, 0.702, 10.844], [6.88, 0.175, 2.975], [4.85, 7.804, 8.634], [6.338, 1.53, 7.413], [8.127, 5.068, 0.929], [3.03, 9.519, 1.089], [5.126, 0.153, 1.14], [10.356, 3.904, 7.83], [0.915, 7.35, 1.002], [1.062, 5.71, 6.536], [5.176, 2.238, 2.816], [5.421, 10.111, 6.837], [3.029, 3.184, 10.012], [7.188, 1.943, 1.199], [6.967, 4.185, 2.816], [1.0, 1.117, 7.251], [3.82, 6.903, 2.465], [7.737, 3.548, 7.303], [9.869, 0.633, 8.442], [2.28, 3.343, 7.514], [1.632, 2.54, 1.079], [2.196, 5.714, 4.164], [2.931, 5.569, 8.905], [4.626, 9.884, 10.013], [9.799, 7.343, 5.174], [8.516, 5.105, 9.315], [6.606, 3.03, 9.965], [9.352, 7.525, 0.297], [0.243, 7.574, 9.598]], "Si": [[8.927, 4.625, 7.808], [5.671, 3.58, 3.631], [0.386, 0.639, 8.665], [3.222, 5.452, 2.973], [2.126, 2.052, 10.719], [10.843, 6.94, 11.021], [3.91, 10.593, 0.291], [9.099, 4.649, 10.777], [5.258, 7.406, 1.884], [8.683, 10.88, 9.139], [2.053, 6.518, 5.553], [2.493, 1.74, 7.068], [3.335, 4.052, 8.695], [0.223, 10.676, 3.692], [10.913, 8.41, 5.631], [5.425, 8.387, 10.016], [7.24, 9.595, 2.713], [7.709, 2.217, 10.776], [6.029, 1.175, 1.987], [8.366, 8.725, 10.965], [0.765, 8.647, 8.538], [6.7, 11.051, 6.996]], "Zr": [[10.225, 3.272, 4.03], [3.673, 10.016, 7.673]]}}, "run_times": ["melt and quench on the learned potential PET-MAD-S 1.6, 6 runs (97 to 102 atoms): 7,619 to 7,950 s each on 4 vCPUs (AMD EPYC).", "r²SCAN+rVV10 relaxation in VASP, 6 runs (97 to 102 atoms): 229 to 968 s each on 16 vCPUs (AMD EPYC, Intel Xeon).", "r²SCAN response to a field in VASP, 4 runs (97 to 102 atoms): 811 to 1,867 s each on 16 vCPUs (AMD EPYC, Intel Xeon).", "r²SCAN response to a field in VASP (again, by damped steps, as the Born charges had missed their sum rule), 4 runs (97 to 102 atoms): 2,405 to 2,876 s each on 16 vCPUs (AMD EPYC).", "r²SCAN+rVV10 force constants in VASP, 4 runs (97 to 102 atoms): 433 to 682 s each on 16 vCPUs (AMD EPYC).", "r²SCAN+rVV10 elastic constants in VASP, 6 runs (97 to 102 atoms): 586 to 856 s each on 16 vCPUs (Intel Xeon).", "HSE06 levels in VASP, 4 runs (97 to 102 atoms): 100 to 136 s each on 16 vCPUs (Intel Xeon).", "r²SCAN optical spectrum in VASP, 4 runs (97 to 102 atoms): 393 to 449 s each on 16 vCPUs (AMD EPYC, Intel Xeon)."]}